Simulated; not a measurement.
{"material": "amorphous Be₀.₉Hf₀.₁O₁.₁ on GaN", "family": "amorphous insulators on GaN and silicon carbide", "design": {"channel": "GaN", "host": "Be", "guest": "Hf", "share": 0.1, "nitrogen": 0}, "what": "one periodic stack of amorphous Be₀.₉Hf₀.₁O₁.₁ and GaN(0001), with two interfaces", "formula": "Be63Ga120Hf7H18N120O86", "method": "Quenched from the melt with the learned potential PET-MAD, and partly relaxed in r²SCAN with the channel's inner planes held. The barriers use this stack's line-up, HSE06 edges for the channel, and dielectric-dependent PBE0 edges for the vibrating glass. The channel is two mirrored halves, whose backs are capped with hydrogen and face each other across a gap.", "check_against_measurements": {"summary": "Barriers for holes were compared with 18 photoemission values from three groups, mostly of simple oxides on GaN. A change of insulator within one group's values was 0.63 eV off, against 1.03 eV for predicting no change, but among the metal oxides alone it was hardly better than predicting no change. Barriers for electrons failed the same check (1.6 eV off, no better than no change), and oxynitrides, the interface's own dipole and the other properties are unchecked.", "properties": {"barrier for holes": {"bar": "missed, with an error in a change of 0.63 eV, where 0.5 was allowed and predicting no change gives 1.03", "least_change_taken_as_resolved": "0.65 eV"}}, "failed": {"barrier for electrons": "an error in a change of 1.63 eV, against a bar of 0.50 and 1.60 for predicting no change"}}, "known_limit": "Against 12 measured cases on GaN and SiC, ten of this method's conduction edges were within about 0.8 eV, as often high as low. MgO's was about 3 eV too low, and that of an oxide of Al and Ti 1.5 eV too high. So a change in the barrier for electrons between insulators was no better than predicting none.", "caveats": ["By our own rule, a cell is partly crystallised if its cations' strongest Bragg peak is over half a perfect crystal's. Glassy ones have 0.15 to 0.4 of it, and some lie between.", "The hybrid's gaps of these glasses can miss those of real films by about 2 eV either way. Silica's is 9.9 eV against a measured 8.9 (Afanas'ev and Stesmans, 2000), and MgO's barriers on GaN are 2.3 eV for holes and 0.1 for electrons, against a measured 1.2 and 2.8 (Supardan and colleagues, 2019)."], "quench_ps": 14.1, "partly_crystallised": false, "strongest_bragg_peak_of_the_cations": 0.149, "barriers_ev": {"electrons": 2.425, "holes": 2.084}, "r2scan_gap_at_one_k_point_ev": 1.941, "largest_force_left_ev_angstrom": 0.299, "structure_from_learned_potential": {"lattice_angstrom": [[9.567, 5.524, 0.0], [-9.567, 5.524, 0.0], [0.0, 0.0, 44.447]], "sites_fractional": [["Ga", 0.9977, 0.4937, 0.63], ["Ga", 0.1619, 0.8303, 0.6348], ["Ga", 0.0038, 0.0027, 0.6301], ["Ga", 0.1715, 0.3369, 0.6278], ["Ga", 0.3321, 0.6623, 0.6297], ["Ga", 0.3311, 0.1622, 0.632], ["Ga", 0.5026, 0.5023, 0.6317], ["Ga", 0.6731, 0.8346, 0.6319], ["Ga", 0.4914, 0.9879, 0.6314], ["Ga", 0.6664, 0.3338, 0.6324], ["Ga", 0.8345, 0.6679, 0.631], ["Ga", 0.8422, 0.1682, 0.6325], ["N", 0.1645, 0.6664, 0.618], ["N", 0.3287, 0.9941, 0.6169], ["N", 0.1687, 0.167, 0.616], ["N", 0.3388, 0.5013, 0.615], ["N", 0.5042, 0.8288, 0.617], ["N", 0.4982, 0.3317, 0.6183], ["N", 0.6685, 0.6668, 0.6168], ["N", 0.8349, 0.9993, 0.6163], ["N", 0.6662, 0.1623, 0.6199], ["N", 0.8325, 0.5004, 0.6169], ["N", 0.0005, 0.8326, 0.6165], ["N", 0.0012, 0.3317, 0.6149], ["Ga", 0.1661, 0.6676, 0.5735], ["Ga", 0.3318, 0.9986, 0.5733], ["Ga", 0.167, 0.1661, 0.5725], ["Ga", 0.3346, 0.5005, 0.572], ["Ga", 0.5012, 0.8329, 0.5729], ["Ga", 0.4994, 0.333, 0.5736], ["Ga", 0.667, 0.667, 0.573], ["Ga", 0.8335, 0.9998, 0.5728], ["Ga", 0.6669, 0.166, 0.5742], ["Ga", 0.8331, 0.5003, 0.573], ["Ga", 0.0006, 0.8331, 0.5731], ["Ga", 0.9996, 0.3327, 0.572], ["N", 0.0, 0.5, 0.5584], ["N", 0.1667, 0.8333, 0.5584], ["N", 0.0, 0.0, 0.5584], ["N", 0.1667, 0.3333, 0.5584], ["N", 0.3333, 0.6667, 0.5584], ["N", 0.3333, 0.1667, 0.5584], ["N", 0.5, 0.5, 0.5584], ["N", 0.6667, 0.8333, 0.5584], ["N", 0.5, 0.0, 0.5584], ["N", 0.6667, 0.3333, 0.5584], ["N", 0.8333, 0.6667, 0.5584], ["N", 0.8333, 0.1667, 0.5584], ["Ga", 0.0, 0.5, 0.5144], ["Ga", 0.1667, 0.8333, 0.5144], ["Ga", 0.0, 0.0, 0.5144], ["Ga", 0.1667, 0.3333, 0.5144], ["Ga", 0.3333, 0.6667, 0.5144], ["Ga", 0.3333, 0.1667, 0.5144], ["Ga", 0.5, 0.5, 0.5144], ["Ga", 0.6667, 0.8333, 0.5144], ["Ga", 0.5, 0.0, 0.5144], ["Ga", 0.6667, 0.3333, 0.5144], ["Ga", 0.8333, 0.6667, 0.5144], ["Ga", 0.8333, 0.1667, 0.5144], ["N", 0.1667, 0.6667, 0.5], ["N", 0.3333, 1.0, 0.5], ["N", 0.1667, 0.1667, 0.5], ["N", 0.3333, 0.5, 0.5], ["N", 0.5, 0.8333, 0.5], ["N", 0.5, 0.3333, 0.5], ["N", 0.6667, 0.6667, 0.5], ["N", 0.8333, 1.0, 0.5], ["N", 0.6667, 0.1667, 0.5], ["N", 0.8333, 0.5, 0.5], ["N", 0.0, 0.8333, 0.5], ["N", 1.0, 0.3333, 0.5], ["Ga", 0.1667, 0.6667, 0.456], ["Ga", 0.3333, 1.0, 0.456], ["Ga", 0.1667, 0.1667, 0.456], ["Ga", 0.3333, 0.5, 0.456], ["Ga", 0.5, 0.8333, 0.456], ["Ga", 0.5, 0.3333, 0.456], ["Ga", 0.6667, 0.6667, 0.456], ["Ga", 0.8333, 1.0, 0.456], ["Ga", 0.6667, 0.1667, 0.456], ["Ga", 0.8333, 0.5, 0.456], ["Ga", 0.0, 0.8333, 0.456], ["Ga", 1.0, 0.3333, 0.456], ["N", 0.0, 0.5, 0.4416], ["N", 0.1667, 0.8333, 0.4416], ["N", 0.0, 0.0, 0.4416], ["N", 0.1667, 0.3333, 0.4416], ["N", 0.3333, 0.6667, 0.4416], ["N", 0.3333, 0.1667, 0.4416], ["N", 0.5, 0.5, 0.4416], ["N", 0.6667, 0.8333, 0.4416], ["N", 0.5, 0.0, 0.4416], ["N", 0.6667, 0.3333, 0.4416], ["N", 0.8333, 0.6667, 0.4416], ["N", 0.8333, 0.1667, 0.4416], ["Ga", 0.0, 0.5, 0.3975], ["Ga", 0.1667, 0.8333, 0.3975], ["Ga", 0.0, 0.0, 0.3975], ["Ga", 0.1667, 0.3333, 0.3975], ["Ga", 0.3333, 0.6667, 0.3975], ["Ga", 0.3333, 0.1667, 0.3975], ["Ga", 0.5, 0.5, 0.3975], ["Ga", 0.6667, 0.8333, 0.3975], ["Ga", 0.5, 0.0, 0.3975], ["Ga", 0.6667, 0.3333, 0.3975], ["Ga", 0.8333, 0.6667, 0.3975], ["Ga", 0.8333, 0.1667, 0.3975], ["N", 0.1667, 0.6667, 0.3831], ["N", 0.3333, 1.0, 0.3831], ["N", 0.1667, 0.1667, 0.3831], ["N", 0.3333, 0.5, 0.3831], ["N", 0.5, 0.8333, 0.3831], ["N", 0.5, 0.3333, 0.3831], ["N", 0.6667, 0.6667, 0.3831], ["N", 0.8333, 1.0, 0.3831], ["N", 0.6667, 0.1667, 0.3831], ["N", 0.8333, 0.5, 0.3831], ["N", 0.0, 0.8333, 0.3831], ["N", 1.0, 0.3333, 0.3831], ["H", 0.3333, 1.0, 0.3602], ["H", 0.1667, 0.1667, 0.3602], ["H", 0.3333, 0.5, 0.3602], ["H", 0.5, 0.8333, 0.3602], ["H", 0.6667, 0.6667, 0.3602], ["H", 0.6667, 0.1667, 0.3602], ["H", 0.8333, 0.5, 0.3602], ["H", 0.0, 0.8333, 0.3602], ["H", 1.0, 0.3333, 0.3602], ["Ga", 0.0092, 0.501, 0.0004], ["Ga", 0.1752, 0.8376, 0.0042], ["Ga", 0.0002, 0.9981, 0.9994], ["Ga", 0.1701, 0.3285, 0.9996], ["Ga", 0.3429, 0.6724, 0.0023], ["Ga", 0.3381, 0.1623, 0.0006], ["Ga", 0.5037, 0.5008, 0.0059], ["Ga", 0.6719, 0.8413, 0.0001], ["Ga", 0.503, 0.9988, 0.9996], ["Ga", 0.67, 0.3351, 0.9962], ["Ga", 0.8455, 0.6686, 0.9982], ["Ga", 0.8381, 0.1698, 0.0001], ["N", 0.1727, 0.6675, 0.0157], ["N", 0.3406, 0.0016, 0.0169], ["N", 0.1698, 0.163, 0.0136], ["N", 0.336, 0.4991, 0.015], ["N", 0.5056, 0.8359, 0.0164], ["N", 0.5045, 0.3348, 0.0142], ["N", 0.6746, 0.6697, 0.0118], ["N", 0.8386, 0.004, 0.0153], ["N", 0.6698, 0.1698, 0.0127], ["N", 0.8383, 0.4992, 0.0127], ["N", 0.0042, 0.8353, 0.015], ["N", 0.0067, 0.3349, 0.0146], ["Ga", 0.1671, 0.6664, 0.0592], ["Ga", 0.335, 0.0004, 0.0595], ["Ga", 0.1667, 0.1657, 0.0579], ["Ga", 0.3323, 0.4995, 0.0593], ["Ga", 0.5008, 0.8345, 0.0591], ["Ga", 0.5008, 0.3319, 0.0587], ["Ga", 0.6694, 0.669, 0.0583], ["Ga", 0.8343, 0.0011, 0.0585], ["Ga", 0.6668, 0.167, 0.0574], ["Ga", 0.8335, 0.4993, 0.0574], ["Ga", 0.0002, 0.8341, 0.0587], ["Ga", 0.0006, 0.3334, 0.0584], ["N", 0.0, 0.5, 0.0728], ["N", 0.1667, 0.8333, 0.0728], ["N", 0.0, 0.0, 0.0728], ["N", 0.1667, 0.3333, 0.0728], ["N", 0.3333, 0.6667, 0.0728], ["N", 0.3333, 0.1667, 0.0728], ["N", 0.5, 0.5, 0.0728], ["N", 0.6667, 0.8333, 0.0728], ["N", 0.5, 0.0, 0.0728], ["N", 0.6667, 0.3333, 0.0728], ["N", 0.8333, 0.6667, 0.0728], ["N", 0.8333, 0.1667, 0.0728], ["Ga", 0.0, 0.5, 0.1169], ["Ga", 0.1667, 0.8333, 0.1169], ["Ga", 0.0, 0.0, 0.1169], ["Ga", 0.1667, 0.3333, 0.1169], ["Ga", 0.3333, 0.6667, 0.1169], ["Ga", 0.3333, 0.1667, 0.1169], ["Ga", 0.5, 0.5, 0.1169], ["Ga", 0.6667, 0.8333, 0.1169], ["Ga", 0.5, 0.0, 0.1169], ["Ga", 0.6667, 0.3333, 0.1169], ["Ga", 0.8333, 0.6667, 0.1169], ["Ga", 0.8333, 0.1667, 0.1169], ["N", 0.1667, 0.6667, 0.1313], ["N", 0.3333, 1.0, 0.1313], ["N", 0.1667, 0.1667, 0.1313], ["N", 0.3333, 0.5, 0.1313], ["N", 0.5, 0.8333, 0.1313], ["N", 0.5, 0.3333, 0.1313], ["N", 0.6667, 0.6667, 0.1313], ["N", 0.8333, 1.0, 0.1313], ["N", 0.6667, 0.1667, 0.1313], ["N", 0.8333, 0.5, 0.1313], ["N", 0.0, 0.8333, 0.1313], ["N", 1.0, 0.3333, 0.1313], ["Ga", 0.1667, 0.6667, 0.1753], ["Ga", 0.3333, 1.0, 0.1753], ["Ga", 0.1667, 0.1667, 0.1753], ["Ga", 0.3333, 0.5, 0.1753], ["Ga", 0.5, 0.8333, 0.1753], ["Ga", 0.5, 0.3333, 0.1753], ["Ga", 0.6667, 0.6667, 0.1753], ["Ga", 0.8333, 1.0, 0.1753], ["Ga", 0.6667, 0.1667, 0.1753], ["Ga", 0.8333, 0.5, 0.1753], ["Ga", 0.0, 0.8333, 0.1753], ["Ga", 1.0, 0.3333, 0.1753], ["N", 0.0, 0.5, 0.1897], ["N", 0.1667, 0.8333, 0.1897], ["N", 0.0, 0.0, 0.1897], ["N", 0.1667, 0.3333, 0.1897], ["N", 0.3333, 0.6667, 0.1897], ["N", 0.3333, 0.1667, 0.1897], ["N", 0.5, 0.5, 0.1897], ["N", 0.6667, 0.8333, 0.1897], ["N", 0.5, 0.0, 0.1897], ["N", 0.6667, 0.3333, 0.1897], ["N", 0.8333, 0.6667, 0.1897], ["N", 0.8333, 0.1667, 0.1897], ["Ga", 0.0, 0.5, 0.2337], ["Ga", 0.1667, 0.8333, 0.2337], ["Ga", 0.0, 0.0, 0.2337], ["Ga", 0.1667, 0.3333, 0.2337], ["Ga", 0.3333, 0.6667, 0.2337], ["Ga", 0.3333, 0.1667, 0.2337], ["Ga", 0.5, 0.5, 0.2337], ["Ga", 0.6667, 0.8333, 0.2337], ["Ga", 0.5, 0.0, 0.2337], ["Ga", 0.6667, 0.3333, 0.2337], ["Ga", 0.8333, 0.6667, 0.2337], ["Ga", 0.8333, 0.1667, 0.2337], ["N", 0.1667, 0.6667, 0.2481], ["N", 0.3333, 1.0, 0.2481], ["N", 0.1667, 0.1667, 0.2481], ["N", 0.3333, 0.5, 0.2481], ["N", 0.5, 0.8333, 0.2481], ["N", 0.5, 0.3333, 0.2481], ["N", 0.6667, 0.6667, 0.2481], ["N", 0.8333, 1.0, 0.2481], ["N", 0.6667, 0.1667, 0.2481], ["N", 0.8333, 0.5, 0.2481], ["N", 0.0, 0.8333, 0.2481], ["N", 1.0, 0.3333, 0.2481], ["H", 0.3333, 1.0, 0.2711], ["H", 0.1667, 0.1667, 0.2711], ["H", 0.3333, 0.5, 0.2711], ["H", 0.5, 0.8333, 0.2711], ["H", 0.6667, 0.6667, 0.2711], ["H", 0.6667, 0.1667, 0.2711], ["H", 0.8333, 0.5, 0.2711], ["H", 0.0, 0.8333, 0.2711], ["H", 1.0, 0.3333, 0.2711], ["Be", 0.0534, 0.2396, 0.6823], ["O", 0.3895, 0.7983, 0.8646], ["Be", 0.3593, 0.8279, 0.8328], ["Be", 0.9522, 0.9339, 0.8453], ["O", 0.5368, 0.0741, 0.8717], ["Be", 0.9072, 0.8318, 0.9397], ["O", 0.7551, 0.3304, 0.7204], ["O", 0.6287, 0.0884, 0.7523], ["O", 0.6563, 0.8845, 0.9618], ["Be", 0.9418, 0.1609, 0.8367], ["O", 0.3751, 0.6738, 0.961], ["Be", 0.2433, 0.6926, 0.8768], ["Be", 0.0176, 0.7092, 0.7822], ["O", 0.5522, 0.4781, 0.7779], ["Be", 0.0875, 0.432, 0.8442], ["O", 0.0577, 0.304, 0.8257], ["O", 0.9926, 0.6954, 0.8183], ["O", 0.4497, 0.2244, 0.8323], ["O", 0.0862, 0.2397, 0.7179], ["O", 0.3195, 0.4508, 0.8061], ["O", 0.1859, 0.3383, 0.9586], ["O", 0.7695, 0.8018, 0.7644], ["O", 0.1921, 0.3563, 0.6688], ["Be", 0.9657, 0.722, 0.6945], ["O", 0.9629, 0.0624, 0.8627], ["Be", 0.0373, 0.0962, 0.7871], ["O", 0.6845, 0.5017, 0.904], ["O", 0.9583, 0.9779, 0.9583], ["Be", 0.8198, 0.0435, 0.8789], ["O", 0.1965, 0.049, 0.721], ["Be", 0.1238, 0.1308, 0.7286], ["O", 0.4745, 0.3295, 0.7112], ["Be", 0.0278, 0.797, 0.8777], ["O", 0.8689, 0.1826, 0.9592], ["O", 0.3641, 0.7309, 0.8082], ["Be", 0.6607, 0.0717, 0.8531], ["Be", 0.5239, 0.7603, 0.8009], ["O", 0.1775, 0.1407, 0.9072], ["Be", 0.4803, 0.272, 0.943], ["Be", 0.6713, 0.7859, 0.8494], ["Be", 0.8626, 0.322, 0.8754], ["O", 0.2978, 0.9283, 0.826], ["O", 0.0162, 0.0455, 0.7542], ["Be", 0.6585, 0.67, 0.687], ["Hf", 0.6054, 0.3602, 0.7983], ["Be", 0.5019, 0.1187, 0.8413], ["Be", 0.8718, 0.8609, 0.6807], ["O", 0.4202, 0.912, 0.6693], ["Be", 0.816, 0.696, 0.7457], ["Be", 0.734, 0.5609, 0.8704], ["Be", 0.1355, 0.8294, 0.8372], ["O", 0.4547, 0.4305, 0.8693], ["Be", 0.122, 0.1428, 0.8752], ["O", 0.3412, 0.4768, 0.7171], ["Hf", 0.2838, 0.0407, 0.7921], ["O", 0.4772, 0.1139, 0.7142], ["Be", 0.367, 0.7724, 0.6871], ["Be", 0.0764, 0.9245, 0.7424], ["Be", 0.4604, 0.0974, 0.8979], ["O", 0.6522, 0.9095, 0.7974], ["O", 0.7639, 0.7821, 0.925], ["O", 0.369, 0.139, 0.9614], ["O", 0.0567, 0.5309, 0.9592], ["Be", 0.3499, 0.9924, 0.9483], ["Be", 0.6144, 0.6954, 0.7512], ["Be", 0.6965, 0.6543, 0.9062], ["Be", 0.4388, 0.5149, 0.7831], ["O", 0.8183, 0.8172, 0.8283], ["Be", 0.7832, 0.8886, 0.7978], ["Be", 0.8149, 0.1921, 0.927], ["O", 0.6463, 0.3438, 0.9558], ["O", 0.8049, 0.3078, 0.9088], ["O", 0.6822, 0.3683, 0.6729], ["Hf", 0.2215, 0.5184, 0.9378], ["Be", 0.5246, 0.8578, 0.8821], ["O", 0.9006, 0.0636, 0.8041], ["O", 0.2015, 0.8514, 0.9626], ["O", 0.1147, 0.8231, 0.6765], ["Hf", 0.9212, 0.4609, 0.7512], ["Be", 0.3806, 0.2923, 0.851], ["O", 0.9017, 0.1542, 0.6709], ["Be", 0.156, 0.9874, 0.6834], ["O", 0.7732, 0.3473, 0.7858], ["O", 0.868, 0.6119, 0.7642], ["Be", 0.0517, 0.5319, 0.6968], ["O", 0.5287, 0.2514, 0.908], ["Be", 0.565, 0.5619, 0.8486], ["Be", 0.1871, 0.0071, 0.9112], ["Be", 0.6903, 0.3542, 0.9201], ["Be", 0.2878, 0.4207, 0.8718], ["O", 0.6624, 0.0716, 0.6937], ["O", 0.4796, 0.6675, 0.7689], ["O", 0.1326, 0.7313, 0.864], ["O", 0.5382, 0.8288, 0.9145], ["O", 0.7207, 0.8499, 0.6749], ["O", 0.5078, 0.5485, 0.6728], ["Be", 0.3351, 0.5066, 0.6819], ["O", 0.8161, 0.0524, 0.9144], ["O", 0.4694, 0.9623, 0.9592], ["Be", 0.2593, 0.2957, 0.9255], ["Be", 0.4799, 0.0774, 0.7504], ["O", 0.3603, 0.9333, 0.7661], ["Be", 0.5995, 0.3081, 0.7039], ["O", 0.4231, 0.3723, 0.9319], ["Be", 0.6883, 0.1649, 0.7216], ["O", 0.2286, 0.2616, 0.8537], ["Be", 0.4995, 0.8413, 0.948], ["O", 0.6706, 0.924, 0.863], ["O", 0.6654, 0.6733, 0.8735], ["O", 0.5313, 0.6673, 0.83], ["Be", 0.846, 0.6791, 0.8304], ["Be", 0.8898, 0.0619, 0.9458], ["O", 0.1054, 0.6308, 0.7707], ["Be", 0.1849, 0.4072, 0.7215], ["O", 0.3126, 0.6328, 0.6709], ["Hf", 0.0739, 0.7064, 0.9363], ["O", 0.9639, 0.4444, 0.6699], ["Be", 0.9389, 0.162, 0.7361], ["O", 0.1906, 0.6475, 0.9105], ["O", 0.8283, 0.0166, 0.7227], ["O", 0.9056, 0.6982, 0.9582], ["O", 0.2996, 0.1173, 0.6718], ["O", 0.9669, 0.4534, 0.8571], ["O", 0.3761, 0.7819, 0.7205], ["Be", 0.5065, 0.0155, 0.694], ["Be", 0.3509, 0.5855, 0.8264], ["O", 0.0427, 0.8501, 0.912], ["O", 0.826, 0.6984, 0.6736], ["Be", 0.6861, 0.8682, 0.9273], ["Hf", 0.3125, 0.7361, 0.761], ["Hf", 0.7455, 0.1282, 0.7871], ["O", 0.8258, 0.1774, 0.8598], ["O", 0.2348, 0.4048, 0.9046], ["O", 0.0985, 0.4807, 0.724], ["O", 0.6185, 0.1193, 0.8214], ["O", 0.9118, 0.2529, 0.7583], ["O", 0.6396, 0.6287, 0.7224], ["O", 0.245, 0.5282, 0.8546], ["O", 0.6864, 0.5197, 0.8347], ["Be", 0.9896, 0.6042, 0.8511], ["Be", 0.4816, 0.4718, 0.7117], ["Be", 0.8673, 0.921, 0.74], ["O", 0.103, 0.8808, 0.7739], ["Be", 0.1996, 0.3006, 0.8178], ["Be", 0.3682, 0.1668, 0.7043], ["O", 0.4636, 0.1869, 0.7736], ["O", 0.891, 0.657, 0.8674], ["O", 0.3191, 0.9926, 0.9129], ["O", 0.1855, 0.1608, 0.7992], ["Be", 0.7727, 0.0243, 0.6906], ["O", 0.0783, 0.9202, 0.8534], ["Be", 0.5122, 0.3933, 0.9022], ["O", 0.9454, 0.58, 0.7089], ["O", 0.9341, 0.8204, 0.7229], ["O", 0.0144, 0.9886, 0.6721], ["Be", 0.8281, 0.4254, 0.6888]]}, "structure_after_r2scan": {"lattice_angstrom": [[9.567, 5.524, 0.0], [-9.567, 5.524, 0.0], [0.0, 0.0, 44.447]], "sites_fractional": [["Ga", 0.0013, 0.4943, 0.6306], ["Ga", 0.1664, 0.8348, 0.6345], ["Ga", 0.0009, 0.999, 0.6307], ["Ga", 0.1702, 0.3342, 0.6278], ["Ga", 0.3318, 0.6623, 0.6305], ["Ga", 0.3297, 0.1624, 0.6321], ["Ga", 0.5015, 0.5034, 0.6309], ["Ga", 0.6725, 0.8309, 0.6324], ["Ga", 0.4922, 0.9887, 0.6323], ["Ga", 0.6694, 0.3376, 0.6311], ["Ga", 0.8373, 0.668, 0.6306], ["Ga", 0.8388, 0.1664, 0.6316], ["N", 0.166, 0.6677, 0.6181], ["N", 0.3314, 0.9977, 0.6169], ["N", 0.1667, 0.1649, 0.6161], ["N", 0.3361, 0.5006, 0.6149], ["N", 0.5043, 0.8283, 0.6175], ["N", 0.4981, 0.3322, 0.6184], ["N", 0.6699, 0.6652, 0.6164], ["N", 0.8331, 0.9979, 0.6167], ["N", 0.6649, 0.1632, 0.6198], ["N", 0.838, 0.5012, 0.6162], ["N", 0.0034, 0.8338, 0.6161], ["N", 0.0004, 0.3308, 0.6151], ["Ga", 0.1662, 0.6678, 0.5736], ["Ga", 0.3322, 0.9991, 0.5734], ["Ga", 0.1666, 0.1657, 0.5726], ["Ga", 0.3341, 0.5006, 0.572], ["Ga", 0.5012, 0.8327, 0.5734], ["Ga", 0.499, 0.3329, 0.5735], ["Ga", 0.6674, 0.6669, 0.5729], ["Ga", 0.8333, 0.9994, 0.5731], ["Ga", 0.6662, 0.1657, 0.5741], ["Ga", 0.8344, 0.501, 0.5727], ["Ga", 0.0011, 0.8335, 0.573], ["Ga", 0.9996, 0.333, 0.5721], ["N", 0.0, 0.5, 0.5584], ["N", 0.1667, 0.8333, 0.5584], ["N", 0.0, 0.0, 0.5584], ["N", 0.1667, 0.3333, 0.5584], ["N", 0.3333, 0.6667, 0.5584], ["N", 0.3333, 0.1667, 0.5584], ["N", 0.5, 0.5, 0.5584], ["N", 0.6667, 0.8333, 0.5584], ["N", 0.5, 0.0, 0.5584], ["N", 0.6667, 0.3333, 0.5584], ["N", 0.8333, 0.6667, 0.5584], ["N", 0.8333, 0.1667, 0.5584], ["Ga", 0.0, 0.5, 0.5144], ["Ga", 0.1667, 0.8333, 0.5144], ["Ga", 0.0, 0.0, 0.5144], ["Ga", 0.1667, 0.3333, 0.5144], ["Ga", 0.3333, 0.6667, 0.5144], ["Ga", 0.3333, 0.1667, 0.5144], ["Ga", 0.5, 0.5, 0.5144], ["Ga", 0.6667, 0.8333, 0.5144], ["Ga", 0.5, 0.0, 0.5144], ["Ga", 0.6667, 0.3333, 0.5144], ["Ga", 0.8333, 0.6667, 0.5144], ["Ga", 0.8333, 0.1667, 0.5144], ["N", 0.1667, 0.6667, 0.5], ["N", 0.3333, 1.0, 0.5], ["N", 0.1667, 0.1667, 0.5], ["N", 0.3333, 0.5, 0.5], ["N", 0.5, 0.8333, 0.5], ["N", 0.5, 0.3333, 0.5], ["N", 0.6667, 0.6667, 0.5], ["N", 0.8333, 1.0, 0.5], ["N", 0.6667, 0.1667, 0.5], ["N", 0.8333, 0.5, 0.5], ["N", 0.0, 0.8333, 0.5], ["N", 1.0, 0.3333, 0.5], ["Ga", 0.1667, 0.6667, 0.456], ["Ga", 0.3333, 1.0, 0.456], ["Ga", 0.1667, 0.1667, 0.456], ["Ga", 0.3333, 0.5, 0.456], ["Ga", 0.5, 0.8333, 0.456], ["Ga", 0.5, 0.3333, 0.456], ["Ga", 0.6667, 0.6667, 0.456], ["Ga", 0.8333, 1.0, 0.456], ["Ga", 0.6667, 0.1667, 0.456], ["Ga", 0.8333, 0.5, 0.456], ["Ga", 0.0, 0.8333, 0.456], ["Ga", 1.0, 0.3333, 0.456], ["N", 0.0, 0.5, 0.4416], ["N", 0.1667, 0.8333, 0.4416], ["N", 0.0, 0.0, 0.4416], ["N", 0.1667, 0.3333, 0.4416], ["N", 0.3333, 0.6667, 0.4416], ["N", 0.3333, 0.1667, 0.4416], ["N", 0.5, 0.5, 0.4416], ["N", 0.6667, 0.8333, 0.4416], ["N", 0.5, 0.0, 0.4416], ["N", 0.6667, 0.3333, 0.4416], ["N", 0.8333, 0.6667, 0.4416], ["N", 0.8333, 0.1667, 0.4416], ["Ga", 0.0, 0.5, 0.3975], ["Ga", 0.1667, 0.8333, 0.3975], ["Ga", 0.0, 0.0, 0.3975], ["Ga", 0.1667, 0.3333, 0.3975], ["Ga", 0.3333, 0.6667, 0.3975], ["Ga", 0.3333, 0.1667, 0.3975], ["Ga", 0.5, 0.5, 0.3975], ["Ga", 0.6667, 0.8333, 0.3975], ["Ga", 0.5, 0.0, 0.3975], ["Ga", 0.6667, 0.3333, 0.3975], ["Ga", 0.8333, 0.6667, 0.3975], ["Ga", 0.8333, 0.1667, 0.3975], ["N", 0.1667, 0.6667, 0.3831], ["N", 0.3333, 1.0, 0.3831], ["N", 0.1667, 0.1667, 0.3831], ["N", 0.3333, 0.5, 0.3831], ["N", 0.5, 0.8333, 0.3831], ["N", 0.5, 0.3333, 0.3831], ["N", 0.6667, 0.6667, 0.3831], ["N", 0.8333, 1.0, 0.3831], ["N", 0.6667, 0.1667, 0.3831], ["N", 0.8333, 0.5, 0.3831], ["N", 0.0, 0.8333, 0.3831], ["N", 1.0, 0.3333, 0.3831], ["H", 0.3333, 1.0, 0.3602], ["H", 0.1667, 0.1667, 0.3602], ["H", 0.3333, 0.5, 0.3602], ["H", 0.5, 0.8333, 0.3602], ["H", 0.6667, 0.6667, 0.3602], ["H", 0.6667, 0.1667, 0.3602], ["H", 0.8333, 0.5, 0.3602], ["H", 0.0, 0.8333, 0.3602], ["H", 1.0, 0.3333, 0.3602], ["Ga", 0.0037, 0.5024, 0.0003], ["Ga", 0.1697, 0.8376, 0.004], ["Ga", 0.9929, 0.9977, 0.9985], ["Ga", 0.1643, 0.3292, 0.9995], ["Ga", 0.338, 0.6725, 0.002], ["Ga", 0.3316, 0.1623, 0.0008], ["Ga", 0.4992, 0.5012, 0.005], ["Ga", 0.6672, 0.8432, 0.999], ["Ga", 0.4974, 0.0, 0.9991], ["Ga", 0.6625, 0.3356, 0.9957], ["Ga", 0.8399, 0.669, 0.9977], ["Ga", 0.8326, 0.1723, 0.0003], ["N", 0.1686, 0.6682, 0.0156], ["N", 0.3356, 0.0015, 0.0168], ["N", 0.1633, 0.1629, 0.0134], ["N", 0.3319, 0.4996, 0.0147], ["N", 0.5017, 0.8369, 0.0158], ["N", 0.4987, 0.3347, 0.0144], ["N", 0.6699, 0.6711, 0.0115], ["N", 0.8331, 0.0052, 0.0152], ["N", 0.6637, 0.171, 0.0128], ["N", 0.8325, 0.4993, 0.0125], ["N", 0.9992, 0.8358, 0.0147], ["N", 0.0019, 0.3364, 0.0146], ["Ga", 0.1667, 0.6665, 0.059], ["Ga", 0.3345, 0.0003, 0.0594], ["Ga", 0.1656, 0.1654, 0.0577], ["Ga", 0.3319, 0.4996, 0.059], ["Ga", 0.5006, 0.8347, 0.0588], ["Ga", 0.5003, 0.3322, 0.0586], ["Ga", 0.6689, 0.6692, 0.0579], ["Ga", 0.8337, 0.0011, 0.0583], ["Ga", 0.6658, 0.1672, 0.0572], ["Ga", 0.8327, 0.4993, 0.0572], ["Ga", 0.9996, 0.8343, 0.0584], ["Ga", 0.0, 0.3336, 0.0583], ["N", 0.0, 0.5, 0.0728], ["N", 0.1667, 0.8333, 0.0728], ["N", 0.0, 0.0, 0.0728], ["N", 0.1667, 0.3333, 0.0728], ["N", 0.3333, 0.6667, 0.0728], ["N", 0.3333, 0.1667, 0.0728], ["N", 0.5, 0.5, 0.0728], ["N", 0.6667, 0.8333, 0.0728], ["N", 0.5, 0.0, 0.0728], ["N", 0.6667, 0.3333, 0.0728], ["N", 0.8333, 0.6667, 0.0728], ["N", 0.8333, 0.1667, 0.0728], ["Ga", 0.0, 0.5, 0.1169], ["Ga", 0.1667, 0.8333, 0.1169], ["Ga", 0.0, 0.0, 0.1169], ["Ga", 0.1667, 0.3333, 0.1169], ["Ga", 0.3333, 0.6667, 0.1169], ["Ga", 0.3333, 0.1667, 0.1169], ["Ga", 0.5, 0.5, 0.1169], ["Ga", 0.6667, 0.8333, 0.1169], ["Ga", 0.5, 0.0, 0.1169], ["Ga", 0.6667, 0.3333, 0.1169], ["Ga", 0.8333, 0.6667, 0.1169], ["Ga", 0.8333, 0.1667, 0.1169], ["N", 0.1667, 0.6667, 0.1313], ["N", 0.3333, 1.0, 0.1313], ["N", 0.1667, 0.1667, 0.1313], ["N", 0.3333, 0.5, 0.1313], ["N", 0.5, 0.8333, 0.1313], ["N", 0.5, 0.3333, 0.1313], ["N", 0.6667, 0.6667, 0.1313], ["N", 0.8333, 1.0, 0.1313], ["N", 0.6667, 0.1667, 0.1313], ["N", 0.8333, 0.5, 0.1313], ["N", 0.0, 0.8333, 0.1313], ["N", 1.0, 0.3333, 0.1313], ["Ga", 0.1667, 0.6667, 0.1753], ["Ga", 0.3333, 1.0, 0.1753], ["Ga", 0.1667, 0.1667, 0.1753], ["Ga", 0.3333, 0.5, 0.1753], ["Ga", 0.5, 0.8333, 0.1753], ["Ga", 0.5, 0.3333, 0.1753], ["Ga", 0.6667, 0.6667, 0.1753], ["Ga", 0.8333, 1.0, 0.1753], ["Ga", 0.6667, 0.1667, 0.1753], ["Ga", 0.8333, 0.5, 0.1753], ["Ga", 0.0, 0.8333, 0.1753], ["Ga", 1.0, 0.3333, 0.1753], ["N", 0.0, 0.5, 0.1897], ["N", 0.1667, 0.8333, 0.1897], ["N", 0.0, 0.0, 0.1897], ["N", 0.1667, 0.3333, 0.1897], ["N", 0.3333, 0.6667, 0.1897], ["N", 0.3333, 0.1667, 0.1897], ["N", 0.5, 0.5, 0.1897], ["N", 0.6667, 0.8333, 0.1897], ["N", 0.5, 0.0, 0.1897], ["N", 0.6667, 0.3333, 0.1897], ["N", 0.8333, 0.6667, 0.1897], ["N", 0.8333, 0.1667, 0.1897], ["Ga", 0.0, 0.5, 0.2337], ["Ga", 0.1667, 0.8333, 0.2337], ["Ga", 0.0, 0.0, 0.2337], ["Ga", 0.1667, 0.3333, 0.2337], ["Ga", 0.3333, 0.6667, 0.2337], ["Ga", 0.3333, 0.1667, 0.2337], ["Ga", 0.5, 0.5, 0.2337], ["Ga", 0.6667, 0.8333, 0.2337], ["Ga", 0.5, 0.0, 0.2337], ["Ga", 0.6667, 0.3333, 0.2337], ["Ga", 0.8333, 0.6667, 0.2337], ["Ga", 0.8333, 0.1667, 0.2337], ["N", 0.1667, 0.6667, 0.2481], ["N", 0.3333, 1.0, 0.2481], ["N", 0.1667, 0.1667, 0.2481], ["N", 0.3333, 0.5, 0.2481], ["N", 0.5, 0.8333, 0.2481], ["N", 0.5, 0.3333, 0.2481], ["N", 0.6667, 0.6667, 0.2481], ["N", 0.8333, 1.0, 0.2481], ["N", 0.6667, 0.1667, 0.2481], ["N", 0.8333, 0.5, 0.2481], ["N", 0.0, 0.8333, 0.2481], ["N", 1.0, 0.3333, 0.2481], ["H", 0.3333, 1.0, 0.2711], ["H", 0.1667, 0.1667, 0.2711], ["H", 0.3333, 0.5, 0.2711], ["H", 0.5, 0.8333, 0.2711], ["H", 0.6667, 0.6667, 0.2711], ["H", 0.6667, 0.1667, 0.2711], ["H", 0.8333, 0.5, 0.2711], ["H", 0.0, 0.8333, 0.2711], ["H", 1.0, 0.3333, 0.2711], ["Be", 0.0415, 0.2537, 0.6831], ["O", 0.3604, 0.7957, 0.8628], ["Be", 0.3217, 0.8213, 0.8311], ["Be", 0.9212, 0.9299, 0.8452], ["O", 0.5116, 0.0735, 0.8717], ["Be", 0.8886, 0.8276, 0.9389], ["O", 0.7403, 0.3381, 0.7191], ["O", 0.6005, 0.0926, 0.7529], ["O", 0.6556, 0.8938, 0.9604], ["Be", 0.9116, 0.1582, 0.8367], ["O", 0.3662, 0.6782, 0.9606], ["Be", 0.2141, 0.6804, 0.8746], ["Be", 0.9797, 0.7102, 0.7807], ["O", 0.5097, 0.465, 0.7749], ["Be", 0.055, 0.4279, 0.8441], ["O", 0.028, 0.301, 0.8258], ["O", 0.954, 0.6906, 0.8167], ["O", 0.4257, 0.2278, 0.8337], ["O", 0.0694, 0.2554, 0.7188], ["O", 0.287, 0.4469, 0.8056], ["O", 0.1694, 0.3408, 0.9586], ["O", 0.7366, 0.8107, 0.764], ["O", 0.185, 0.3514, 0.6688], ["Be", 0.9774, 0.7121, 0.6882], ["O", 0.9355, 0.0599, 0.8625], ["Be", 0.0062, 0.0985, 0.788], ["O", 0.6562, 0.4987, 0.9027], ["O", 0.9351, 0.9704, 0.9584], ["Be", 0.792, 0.0402, 0.8786], ["O", 0.159, 0.0428, 0.7212], ["Be", 0.0998, 0.1365, 0.7289], ["O", 0.4884, 0.3409, 0.7095], ["Be", 0.9974, 0.7906, 0.8773], ["O", 0.8457, 0.1765, 0.9592], ["O", 0.3252, 0.7229, 0.8061], ["Be", 0.6329, 0.0681, 0.8527], ["Be", 0.4882, 0.76, 0.8003], ["O", 0.1558, 0.1387, 0.9068], ["Be", 0.4587, 0.2718, 0.9431], ["Be", 0.6406, 0.7842, 0.8485], ["Be", 0.8323, 0.316, 0.8755], ["O", 0.2533, 0.9137, 0.8237], ["O", 0.9876, 0.0659, 0.7546], ["Be", 0.6146, 0.6742, 0.688], ["Hf", 0.5655, 0.3538, 0.7976], ["Be", 0.4884, 0.1341, 0.8424], ["Be", 0.865, 0.8482, 0.684], ["O", 0.4046, 0.9014, 0.6679], ["Be", 0.7819, 0.7036, 0.7433], ["Be", 0.7016, 0.5549, 0.869], ["Be", 0.0969, 0.8185, 0.836], ["O", 0.4246, 0.4302, 0.8696], ["Be", 0.094, 0.1415, 0.8755], ["O", 0.3345, 0.4653, 0.7178], ["Hf", 0.2419, 0.0263, 0.7904], ["O", 0.4481, 0.0953, 0.7158], ["Be", 0.3546, 0.7664, 0.6865], ["Be", 0.039, 0.9191, 0.7397], ["Be", 0.4363, 0.0958, 0.898], ["O", 0.6159, 0.9093, 0.7972], ["O", 0.7461, 0.7799, 0.9232], ["O", 0.3518, 0.1374, 0.9613], ["O", 0.0456, 0.5348, 0.9591], ["Be", 0.3341, 0.9918, 0.9484], ["Be", 0.5856, 0.7049, 0.751], ["Be", 0.6728, 0.652, 0.9046], ["Be", 0.4059, 0.5121, 0.7826], ["O", 0.7863, 0.8168, 0.8277], ["Be", 0.7487, 0.8906, 0.7977], ["Be", 0.7935, 0.1869, 0.9271], ["O", 0.6274, 0.3454, 0.9559], ["O", 0.7787, 0.3015, 0.9091], ["O", 0.7038, 0.3985, 0.6703], ["Hf", 0.2084, 0.5213, 0.9376], ["Be", 0.4945, 0.8535, 0.8812], ["O", 0.867, 0.0626, 0.8043], ["O", 0.1893, 0.8515, 0.9625], ["O", 0.1234, 0.8302, 0.6766], ["Hf", 0.8905, 0.4641, 0.7531], ["Be", 0.352, 0.2905, 0.8519], ["O", 0.8888, 0.165, 0.6716], ["Be", 0.1486, 0.9956, 0.6848], ["O", 0.7384, 0.3519, 0.7852], ["O", 0.8327, 0.6155, 0.761], ["Be", 0.065, 0.5429, 0.6993], ["O", 0.504, 0.2494, 0.9082], ["Be", 0.5322, 0.5607, 0.8482], ["Be", 0.1645, 0.0047, 0.911], ["Be", 0.6666, 0.3494, 0.9203], ["Be", 0.2588, 0.4181, 0.8717], ["O", 0.6339, 0.0753, 0.6928], ["O", 0.4468, 0.6645, 0.7678], ["O", 0.0993, 0.7201, 0.8626], ["O", 0.5151, 0.824, 0.9136], ["O", 0.7059, 0.825, 0.6747], ["O", 0.4914, 0.5484, 0.671], ["Be", 0.3266, 0.4958, 0.6819], ["O", 0.7871, 0.0448, 0.914], ["O", 0.4584, 0.9648, 0.9587], ["Be", 0.2351, 0.2939, 0.9257], ["Be", 0.4437, 0.0645, 0.7515], ["O", 0.3177, 0.9178, 0.7643], ["Be", 0.6292, 0.3622, 0.7006], ["O", 0.4, 0.3717, 0.9323], ["Be", 0.6321, 0.1631, 0.7204], ["O", 0.1998, 0.2604, 0.8538], ["Be", 0.4859, 0.8434, 0.9473], ["O", 0.6415, 0.9219, 0.8623], ["O", 0.6338, 0.6715, 0.8726], ["O", 0.4979, 0.6647, 0.8289], ["Be", 0.8118, 0.6777, 0.8295], ["Be", 0.8401, 0.0362, 0.9483], ["O", 0.0701, 0.6343, 0.7704], ["Be", 0.1846, 0.4164, 0.7242], ["O", 0.3015, 0.6251, 0.6719], ["Hf", 0.0623, 0.7093, 0.9355], ["O", 0.9799, 0.4515, 0.6718], ["Be", 0.9244, 0.1736, 0.7393], ["O", 0.1727, 0.645, 0.9095], ["O", 0.8035, 0.0367, 0.7242], ["O", 0.891, 0.6955, 0.9574], ["O", 0.2953, 0.1251, 0.6725], ["O", 0.9319, 0.4467, 0.8565], ["O", 0.3842, 0.8095, 0.7191], ["Be", 0.4708, 0.9785, 0.6985], ["Be", 0.3174, 0.5827, 0.8255], ["O", 0.0215, 0.8471, 0.9116], ["O", 0.8481, 0.6996, 0.6719], ["Be", 0.667, 0.8653, 0.9244], ["Hf", 0.2764, 0.7211, 0.7576], ["Hf", 0.7177, 0.1318, 0.787], ["O", 0.7975, 0.1735, 0.8599], ["O", 0.208, 0.4013, 0.9045], ["O", 0.135, 0.5234, 0.7276], ["O", 0.5959, 0.1266, 0.8216], ["O", 0.8934, 0.2692, 0.76], ["O", 0.6148, 0.6321, 0.723], ["O", 0.2128, 0.5272, 0.8545], ["O", 0.6519, 0.5185, 0.8332], ["Be", 0.9537, 0.5966, 0.8507], ["Be", 0.4752, 0.4688, 0.718], ["Be", 0.8374, 0.9339, 0.74], ["O", 0.0589, 0.8772, 0.7716], ["Be", 0.1695, 0.2963, 0.8182], ["Be", 0.3869, 0.1818, 0.7014], ["O", 0.4254, 0.1753, 0.7739], ["O", 0.8581, 0.6529, 0.8666], ["O", 0.2966, 0.9892, 0.9131], ["O", 0.1524, 0.1539, 0.8003], ["Be", 0.7651, 0.0659, 0.6935], ["O", 0.0442, 0.9114, 0.8531], ["Be", 0.4866, 0.3927, 0.9024], ["O", 0.9514, 0.5847, 0.709], ["O", 0.8927, 0.8362, 0.722], ["O", 0.0038, 0.9849, 0.6721], ["Be", 0.8423, 0.436, 0.6879]]}, "definitions": "The barrier for holes is the channel's valence edge less the insulator's, and that for electrons is the insulator's conduction edge less the channel's. By our own rule, the glass's valence edge passes over one filled level for every 20 anions, which in oxides usually puts it 0.2 to 0.7 eV under the highest, and with nitrogen can put it further. Its conduction edge passes over up to as many empty levels that are spread over fewer than ten atoms.", "run_times": ["r²SCAN and HSE06 on the channel's crystal (4 atoms): 11 s on 16 vCPUs (Intel Xeon).", "melt, quench and vibrations of the glass with PET-MAD, 6 runs (141 atoms): 4,063 to 6,472 s each on 4 vCPUs (AMD EPYC).", "r²SCAN relaxation of the glass in the DFT code, 6 runs (141 atoms): 141 to 442 s each on 16 vCPUs (AMD EPYC, Intel Xeon).", "levels of the glass in the DFT code, once with HSE06 and twice with dielectric-dependent PBE0, 6 runs (141 atoms): 190 to 374 s each on 16 vCPUs (AMD EPYC).", "melt and quench of the insulator on the channel with PET-MAD, 10 runs (324 atoms): 1,219 to 5,759 s each on 16 vCPUs (AMD EPYC, Intel Xeon).", "r²SCAN relaxation of the stack in the DFT code, 10 runs (414 atoms): 370 to 693 s each on 16 vCPUs (AMD EPYC, Intel Xeon)."]}